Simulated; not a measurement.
{"formula": "CoPt2", "space_group": "Cm", "property": "Bader charges", "method": {"name": "r²SCAN, with Bader's analysis of the density", "program": "our DFT code", "known_error": "In our tests on over 100 crystals, our DFT code's and VASP's mean charges of an element differed by 0.01 e in the median, and by about 0.3 e at most, in perchlorates, where our DFT code's match a calculation with all the electrons."}, "notes": ["Sites are numbered by element in the order of the structure's list, and are given only where an element's atoms differ by 0.05 e or more.", "A Bader charge is not an oxidation state: in a salt it's usually smaller, and in an alloy it also counts how the atoms share the space.", "Our own script averages the atoms' charges, and gives any maximum of the density on a bond between two like atoms of a non-metal or metalloid to those atoms.", "Electrons between the atoms, as in an electride, count as an atom's unless the density has a maximum there.", "The values leave out spin–orbit coupling.", "The remaining notes are on the crystal's structure and ground state.", "r²SCAN puts the magnetic metals Cr, Fe and Co too low in energy beside many of their compounds, so one that has been made can seem unstable, most of all where that element is among its competing phases.", "r²SCAN can give a metal moments that are too large, or that the real one lacks, and can choose the wrong order."], "caution": "The crystal's structure or ground state is in some doubt; see the notes after the results.", "values": {"mean_charges_e": {"Co": 0.59, "Pt": -0.3}, "charges_of_unlike_sites_e": {"Pt1": -0.31, "Pt2": -0.21, "Pt3": -0.3, "Pt4": -0.36}, "mean_basin_volumes_Å3": {"Co": 10.4, "Pt": 16.1}}, "structure": {"cell": {"a": 10.127, "b": 2.722, "c": 6.397, "beta": 104.86}, "sites": [["Co", "2a", 0, 0, 0], ["Co", "2a", 0.3345, 0, 0.6697], ["Pt", "2a", 0.0464, 0, 0.6259], ["Pt", "2a", 0.3946, 0, 0.2744], ["Pt", "2a", 0.6711, 0, 0.3442], ["Pt", "2a", 0.7287, 0, 0.9405]], "relaxed_in": "r²SCAN", "starting_structure": "a calculated one from the Alexandria database"}, "ground_state": {"method": "r²SCAN", "program": "our DFT code", "energy_above_hull_meV_per_atom": 101, "magnetic_order": "ferromagnetic"}, "notes_on_the_results": {"notes": ["The remaining notes are on the crystal's structure and ground state.", "The crystal lies 101 meV per atom above another structure of this formula, one from Alexandria in space group I4/mmm."]}, "run_times": {"this_property": ["Our DFT code, r²SCAN single point with Bader charges (6 atoms, 1,120 k-points, spin-polarised): 3.4 min on 16 vCPUs (Intel Xeon)."]}}